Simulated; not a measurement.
{"formula": "Li2SO4·H2O", "space_group": "P2_1", "property": "the electronic and static permittivities, Born charges and optical vibrations at Γ", "method": {"name": "the dielectric response, starting from the crystal as relaxed in PBE", "program": "our DFT code", "run_in": "PBE", "as_run": ["Our DFT code calculated the response to a field and the vibrations at Γ by perturbation theory in PBE, for the relaxed crystal."], "by_quantity": ["birefringence: PBE, of the electrons alone, at long wavelengths; in size", "refractive index: PBE, of the electrons alone, at long wavelengths"], "in_general": "Perturbation theory gives the electronic permittivity and, except in most magnets, the Born charges. Where it can't take the ground state's functional, another stands in. Harmonic vibrations give the ions' part. Against measurements, r²SCAN's electronic permittivity was typically 5% off (HSE06's 2%), at worst 31% high or 66% low, and the top frequency 3%. Across 120 crystals, r²SCAN's static permittivity was typically 4% off below 20, and 21% above. Our DFT code gives the electrons' response and force constants. A repeat uses VASP. Our own scripts take slopes where runs give only forces or Berry phases, impose symmetry and sum rules, find the modes, and apply Gonze and Lee's formulas."}, "notes": ["Our DFT code calculated the response to a field and the vibrations at Γ by perturbation theory in PBE, for the relaxed crystal."], "structure": {"cell": {"a": 5.559, "b": 4.912, "c": 8.287, "beta": 107.17}, "sites": [["Li", "2a", 0.0607, 0, 0.3954], ["Li", "2a", 0.1969, 0.515, 0.0057], ["H", "2a", 0.4673, 0.8656, 0.3176], ["H", "2a", 0.4908, 0.6075, 0.5482], ["S", "2a", 0.2047, 0.0182, 0.7911], ["O", "2a", 0.0689, 0.1291, 0.6199], ["O", "2a", 0.0963, 0.1439, 0.9193], ["O", "2a", 0.1662, 0.7162, 0.79], ["O", "2a", 0.4117, 0.9415, 0.4105], ["O", "2a", 0.4767, 0.0869, 0.8315]], "relaxed_in": "PBE", "starting_structure": "a measured one from the Crystallography Open Database"}, "values": {"electronic_permittivity": 2.22, "static_permittivity": 5.2, "refractive_index": 1.492, "birefringence": 0.032, "lowest_optical_vibration_at_Γ_in_cm⁻¹": 81, "highest_vibration_at_Γ_without_the_longitudinal_shift_in_cm⁻¹": 3520, "highest_vibration_at_Γ_with_the_longitudinal_shift_in_cm⁻¹": 3529}, "notes_on_the_results": {"notes": ["Electronic permittivity ε∞, with the ions held: 2.27 along b, and from 2.17 to 2.23 in the plane of a and c, with a mean of 2.22. Well below the gap and above the vibrations, the mean gives a refractive index of 1.492, and the birefringence is 0.032.", "Born charges in e, as means over directions, with their range over an element's sites: Li +1.06 to +1.11, H +0.50 to +0.53, S +3.30, O −1.39 to −0.97.", "Static permittivity, with the ions free and the cell held: 6.34 along b, and from 4.29 to 5.06 in the plane of a and c, with a mean of 5.23. Of the 3.00 that the ions add to the mean, 0.38 comes from the vibration at 330 cm⁻¹ (kinetic energy 79% Li and 20% O). The lowest vibration that adds 0.1 or more is at 81 cm⁻¹ (85% O), and adds 0.18. The polar vibrations' mean frequency, weighted by what each adds and taken over inverse squares, is 201 cm⁻¹.", "Optical vibrations at Γ, without the longitudinal shift, run from 81 to 3520 cm⁻¹, and number 57. The lowest one's kinetic energy is 85% O, and the highest one's 93% H. With the field that a long polar wave brings, the highest frequency in any direction is 3529 cm⁻¹."]}, "run_times": {"this_calculation": ["Our DFT code, PBE DFPT Γ-point phonons, permittivity and Born charges with their ground state (20 atoms, 48 k-points): 93 s on 16 vCPUs (AMD EPYC)."]}}